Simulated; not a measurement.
{"subject": "A step of wet etching: the Si–Si bond of SiH₂F–SiH₃, attacked in water by HF₂⁻, with 3 further water molecules", "context": "The cluster is a free molecule that stands for one site of silicon, with no lattice to hold it. The etchant is met in buffered and dilute HF. Clusters and etchants are crossed systematically, so this needn't be a workable etch, and one step's rate isn't a film's etch rate.", "cluster_smiles": "F[SiH2:1][SiH3:2]", "etchant_smiles": "[F-:3].F", "numbered_atoms": "1 is the centre, 2 leaves it, and 3 or an atom like it attacks. Protons on N, O, S and halogens are free to move, so the names are of the starting forms.", "total_charge": -1, "method": {"search": "A learned potential (OrbMol-v2), with a correction for the solvent that we fitted to DFT, searched at random for the complexes, intermediates and saddles, with protons passing directly or by way of the other molecules. It kept only paths on which the named etchant breaks the named bond, though a water may bind the centre too, and which leave the cluster's other bonds whole. So an attack by another of the molecules, on another bond or on a capping group may be faster. Most of that search ran on a quicker network that we taught to copy the potential, which then refined the lowest. All structures are closed shells, so no path by way of radicals, or of the solid's own electrons and holes, was searched.", "structures_and_vibrations": "B3LYP-D4 in PySCF, in a C-PCM continuum of water with SMD's radii (but at least 2 Å for metals), then converged the lowest candidates, followed each saddle downhill to both its ends by relaxations in short steps, and gave the vibrations, by differences of its forces. Its basis is def2-SVP on H to F, and def2-TZVP on heavier atoms without the main groups' f functions, with diffuse functions on N, chalcogens and halogens. Every structure, vibration and energy here is from DFT or beyond. ", "energies": "Final energies are single points by PySCF, in the def2-TZVPD basis with density fitting, in SMD's continuum of water at 25 °C, with SMD18's radii for Br and I and at least 2 Å for each metal. Elements past Kr have def2's scalar-relativistic core potentials, and there is no other relativity, no spin–orbit coupling and no counterpoise correction. The second continuum is C-PCM, with 1.2 times the van der Waals radii (1.32 Å for H, and at least 2.4 Å for metals) and no surface tensions. The values in a vacuum are on the same structures. There most ions with two or more negative charges don't bind their last electrons, which only the basis holds in. CCSD(T) is a composite estimate of its basis limit in a vacuum, with ωB97M-V's solvation energy added: Hartree–Fock in quadruple zeta, MP2's correlation extrapolated from triple and quadruple zeta (both by PySCF), and Psi4's DLPNO-CCSD(T) less its local MP2 in triple zeta, with its normal cut-offs, but for a tight one on pairs and looser ones on triples. The bases are jun-cc-pV(n+d)Z for H, B to F and Al to Cl, cc-pwCVnZ for the d block, and aug-cc-pwCVnZ less its highest diffuse shell for the heavier p block, with core potentials from Cu on. The d block's outer cores and the heavier p block's d shells are correlated, and other cores are frozen. On 14 small reactions of ours, the local approximation was 0.014 eV (0.6% of their mean size) from canonical CCSD(T) on average, and at most 0.04 eV (3%), and bound every complex a little too weakly.", "charges_and_bond_orders": "Charges, Wiberg's bond orders (both in intrinsic atomic orbitals) and frontier levels are ωB97M-V's in SMD. Atoms are numbered by their lines in that point's own structure, and angles are in degrees.", "free_energies": "A free energy adds to each method's energy the zero-point and thermal terms of a rigid rotor and harmonic oscillator, with Grimme's free-rotor entropy for soft modes, at 1 mol/L. Each state is the lowest arrangement that was found for it, with no symmetry number or entropy of conformers, so values are for one bond. Changes of conformer and of hydrogen bonds, the moves of protons away from an intermediate's centre or within the reactants' and products' complexes, and a metal's uptake of water are all taken to be fast.", "barriers_and_rates": "The barrier is the largest rise in free energy along the path, from the separate reactants, their complex, or any intermediate that is reached before that rise's top. B3LYP-D4, with estimated thermal terms, judges which minima off the path are so reached. But where such a minimum seemed deep enough to raise the barrier, and its way in lay within about 30 kJ/mol of that top, ωB97M-V at 25 °C settles it for all methods. Every method's barrier is along the path that is lowest by ωB97M-V, which needn't be its own lowest. Rates are Eyring's, with no tunnelling or recrossing. The continuum is that of pure water at 25 °C at every temperature, which is a rough stand-in for a hot or concentrated bath, and its own entropy is counted in the energy. Bringing molecules together costs a gas's entropy here, so a barrier from the separate reactants probably grows too fast with temperature, by roughly 15 kJ/mol in 100 K, and these rates give no reliable activation energy."}, "known_errors": "These calculations missed their check against measurements, in every method. On 31 measured rates of molecules in water, ωB97M-V's barriers are 13 kJ/mol (17%) off on average, which is over a hundredfold in rate. It orders 49 of 53 clearly different pairs of molecules' rates rightly, but its differences are about as far off as the measured ones are large. Against 19 etch rates of Si, Ge and their compounds, each taken as one site's barrier, it's 27 kJ/mol (30%) off, and orders only 16 of 21 clear pairs rightly, so it doesn't predict selectivities. Its 22 activation energies are 30 kJ/mol (51%) too low on average. No molecule tested an oxidation, fluoride's attack on Si, or any bond of Si or Ge but Si–O, and nothing tested HfO₂, ZrO₂, a low-k film or any III–V compound but AlN. For Si–Si and Si–H bonds, ωB97M-V's barriers are 4 kJ/mol (5%) off on average against five etch rates of silicon, in baths with no oxidant. In our own tests, three new searches in place of the one, with an earlier and less thorough way of following them up, moved 102 barriers by 4 kJ/mol (6%) on average, 13 of them by over 10, and by at most 26. Converging and vibrating the structures again in a triple-zeta basis on every atom moved 21 smaller cases' barriers by 1.2 kJ/mol (1.4%) on average, and by at most 4. The forces leave out the grid's response. Adding it, on a finer grid, moved 34 structures' free energies by 0.3 kJ/mol on average (0.4% of a typical barrier), and by at most 3.", "separate_reactants": {"about": "The zero of every level is the cluster alone at 1 mol/L, and the etchant together with its waters at 1 mol/L, each in the continuum. The etchant's waters are arranged as in a further search, for forms with fewer hydrogen bonds, whose softer vibrations lower the free energy. ", "cluster": {"centre": "Si2", "centre's_charge": 0.93, "centre's_neighbours": [{"atoms": "Si2–Si3", "group": "SiH₃, which leaves", "length_ang": 2.348, "bond_order": 0.98, "charge": 0.37}, {"atoms": "Si2–F1", "group": "F", "length_ang": 1.64, "bond_order": 0.6, "charge": -0.6, "hydrogen_bonds_accepted": 0, "angle_from_the_leaving_atom": 109}, {"atoms": "Si2–H4", "group": "H", "length_ang": 1.483, "bond_order": 0.92, "charge": -0.16, "angle_from_the_leaving_atom": 113}, {"atoms": "Si2–H5", "group": "H", "length_ang": 1.483, "bond_order": 0.92, "charge": -0.16, "angle_from_the_leaving_atom": 113}], "highest_filled_eV": -10.294, "lowest_empty_eV": 0.876}, "etchant_with_its_waters": {"molecules": "HF₂⁻ + 3 H₂O", "highest_filled_eV": -11.33, "imaginary_modes_counted_as_real_per_cm": ["52i"]}}, "mechanism": "associative: the centre takes a new group, and the bond breaks afterwards", "lowest_path_found": [{"point": "the reactants' complex", "molecules": "Si₂H₅F + HF₂⁻ + 3 H₂O", "free_energy_at_25_C_kJ_per_mol": {"ωB97M-V": 33.4, "PBE0-D3(BJ)": 32.0, "r²SCAN-D4": 30.5, "LC-ωPBE-D3(BJ)": 35.0, "CCSD(T)": 42.1, "ωB97M-V in C-PCM": 28.8}, "energy_without_thermal_terms_by_ωB97M-V_kJ_per_mol": -30.7, "centre": "Si2", "centre's_charge": 0.9, "centre's_neighbours": [{"atoms": "Si2–Si3", "group": "SiH₃, which leaves", "length_ang": 2.345, "bond_order": 0.98, "charge": 0.36}, {"atoms": "Si2–F1", "group": "F", "length_ang": 1.67, "bond_order": 0.54, "charge": -0.63, "hydrogen_bonds_accepted": 0, "angle_from_the_leaving_atom": 104}, {"atoms": "Si2–H9", "group": "H", "length_ang": 1.477, "bond_order": 0.92, "charge": -0.17, "angle_from_the_leaving_atom": 116}, {"atoms": "Si2–H10", "group": "H", "length_ang": 1.478, "bond_order": 0.92, "charge": -0.17, "angle_from_the_leaving_atom": 116}], "imaginary_modes_counted_as_real_per_cm": ["10i"]}, {"point": "held point 1", "what": "No lower saddle was found for this part, in which Si2–F4 forms. In its place this is the structure relaxed with Si2–F4 held apart, from which DFT falls to the bonded side when it's let go.", "force_left_on_that_bond_eV_per_ang": 0.09, "free_energy_at_25_C_kJ_per_mol": {"ωB97M-V": 39.6, "PBE0-D3(BJ)": 38.2, "r²SCAN-D4": 34.9, "LC-ωPBE-D3(BJ)": 41.1, "CCSD(T)": 45.0, "ωB97M-V in C-PCM": 39.2}, "energy_without_thermal_terms_by_ωB97M-V_kJ_per_mol": -23.0, "centre": "Si2", "centre's_charge": 0.91, "centre's_neighbours": [{"atoms": "Si2–Si3", "group": "SiH₃, which leaves", "length_ang": 2.352, "bond_order": 0.98, "charge": 0.36}, {"atoms": "Si2–F1", "group": "F", "length_ang": 1.646, "bond_order": 0.59, "charge": -0.6, "hydrogen_bonds_accepted": 0, "angle_from_the_leaving_atom": 107}, {"atoms": "Si2–F4", "group": "F", "length_ang": 3.277, "bond_order": 0, "charge": -0.64, "hydrogen_bonds_accepted": 2, "angle_from_the_leaving_atom": 83}, {"atoms": "Si2–H9", "group": "H", "length_ang": 1.477, "bond_order": 0.92, "charge": -0.16, "angle_from_the_leaving_atom": 115}, {"atoms": "Si2–H10", "group": "H", "length_ang": 1.482, "bond_order": 0.92, "charge": -0.16, "angle_from_the_leaving_atom": 113}]}, {"point": "intermediate 1", "what": "an adduct", "molecules": "Si₂H₅F₂⁻ + HF + 3 H₂O", "free_energy_at_25_C_kJ_per_mol": {"ωB97M-V": 16.1, "PBE0-D3(BJ)": 19.6, "r²SCAN-D4": 14.7, "LC-ωPBE-D3(BJ)": 20.4, "CCSD(T)": 27.2, "ωB97M-V in C-PCM": 9.8}, "energy_without_thermal_terms_by_ωB97M-V_kJ_per_mol": -55.8, "centre": "Si2", "centre's_charge": 0.94, "centre's_neighbours": [{"atoms": "Si2–Si3", "group": "SiH₃, which leaves", "length_ang": 2.357, "bond_order": 0.95, "charge": 0.31}, {"atoms": "Si2–F1", "group": "F", "length_ang": 1.803, "bond_order": 0.4, "charge": -0.66, "hydrogen_bonds_accepted": 1, "angle_from_the_leaving_atom": 92}, {"atoms": "Si2–F5", "group": "F", "length_ang": 1.818, "bond_order": 0.39, "charge": -0.66, "hydrogen_bonds_accepted": 1, "angle_from_the_leaving_atom": 88}, {"atoms": "Si2–H9", "group": "H", "length_ang": 1.485, "bond_order": 0.9, "charge": -0.2, "angle_from_the_leaving_atom": 123}, {"atoms": "Si2–H10", "group": "H", "length_ang": 1.485, "bond_order": 0.91, "charge": -0.19, "angle_from_the_leaving_atom": 119}]}, {"point": "saddle 1", "what": "Between the two ends of its descents, Si2–Si3 breaks.", "unstable_mode_per_cm": "86i", "that_mode_mostly_changes": ["Si2–Si3"], "free_energy_at_25_C_kJ_per_mol": {"ωB97M-V": 75.6, "PBE0-D3(BJ)": 77.0, "r²SCAN-D4": 71.7, "LC-ωPBE-D3(BJ)": 95.4, "CCSD(T)": 86.0, "ωB97M-V in C-PCM": 70.1}, "energy_without_thermal_terms_by_ωB97M-V_kJ_per_mol": 13.1, "centre": "Si2", "centre's_charge": 1.4, "centre's_neighbours": [{"atoms": "Si2–Si3", "group": "SiH₃, which leaves", "length_ang": 3.088, "bond_order": 0.29, "charge": -0.22}, {"atoms": "Si2–F1", "group": "F", "length_ang": 1.621, "bond_order": 0.61, "charge": -0.59, "hydrogen_bonds_accepted": 0, "angle_from_the_leaving_atom": 93}, {"atoms": "Si2–F4", "group": "F", "length_ang": 1.646, "bond_order": 0.56, "charge": -0.61, "hydrogen_bonds_accepted": 0, "angle_from_the_leaving_atom": 168}, {"atoms": "Si2–H9", "group": "H", "length_ang": 1.465, "bond_order": 0.88, "charge": -0.19, "angle_from_the_leaving_atom": 78}, {"atoms": "Si2–H10", "group": "H", "length_ang": 1.468, "bond_order": 0.87, "charge": -0.18, "angle_from_the_leaving_atom": 68}]}, {"point": "intermediate 2", "what": "an intermediate with the bond broken and a new group on the centre", "molecules": "SiH₂F₂ + SiH₃⁻ + HF + 3 H₂O", "free_energy_at_25_C_kJ_per_mol": {"ωB97M-V": 66.8, "PBE0-D3(BJ)": 72.4, "r²SCAN-D4": 62.1, "LC-ωPBE-D3(BJ)": 90.9, "CCSD(T)": 78.4, "ωB97M-V in C-PCM": 62.7}, "energy_without_thermal_terms_by_ωB97M-V_kJ_per_mol": 6.3, "centre": "Si2", "centre's_charge": 1.49, "centre's_neighbours": [{"atoms": "Si2–Si3", "group": "SiH₃, which leaves", "length_ang": 3.818, "bond_order": 0.04, "charge": -0.29}, {"atoms": "Si2–F1", "group": "F", "length_ang": 1.624, "bond_order": 0.61, "charge": -0.59, "hydrogen_bonds_accepted": 0, "angle_from_the_leaving_atom": 68}, {"atoms": "Si2–F4", "group": "F", "length_ang": 1.618, "bond_order": 0.62, "charge": -0.59, "hydrogen_bonds_accepted": 0, "angle_from_the_leaving_atom": 170}, {"atoms": "Si2–H9", "group": "H", "length_ang": 1.462, "bond_order": 0.88, "charge": -0.19, "angle_from_the_leaving_atom": 75}, {"atoms": "Si2–H10", "group": "H", "length_ang": 1.462, "bond_order": 0.89, "charge": -0.19, "angle_from_the_leaving_atom": 74}]}, {"point": "saddle 2", "what": "Between the two ends of its descents, Si2–F4 forms and H18 moves from F4 to O7.", "unstable_mode_per_cm": "102i", "that_mode_mostly_changes": ["Si2–F4", "O7–H18"], "free_energy_at_25_C_kJ_per_mol": {"ωB97M-V": 66.3, "PBE0-D3(BJ)": 73.4, "r²SCAN-D4": 63.9, "LC-ωPBE-D3(BJ)": 92.3, "CCSD(T)": 79.7, "ωB97M-V in C-PCM": 62.8}, "energy_without_thermal_terms_by_ωB97M-V_kJ_per_mol": 8.2, "note": "By ωB97M-V, with the thermal terms, it lies under a neighbouring minimum, and so is no barrier from that side.", "centre": "Si2", "centre's_charge": 1.49, "centre's_neighbours": [{"atoms": "Si2–Si3", "group": "SiH₃, which leaves", "length_ang": 4.006, "bond_order": 0, "charge": -0.28}, {"atoms": "Si2–F1", "group": "F", "length_ang": 1.619, "bond_order": 0.62, "charge": -0.59, "hydrogen_bonds_accepted": 0, "angle_from_the_leaving_atom": 172}, {"atoms": "Si2–F4", "group": "FH", "length_ang": 2.445, "bond_order": 0.13, "charge": -0.6, "hydrogen_bonds_accepted": 0, "angle_from_the_leaving_atom": 95}, {"atoms": "Si2–F5", "group": "F", "length_ang": 1.636, "bond_order": 0.59, "charge": -0.61, "hydrogen_bonds_accepted": 0, "angle_from_the_leaving_atom": 87}, {"atoms": "Si2–H9", "group": "H", "length_ang": 1.462, "bond_order": 0.88, "charge": -0.19, "angle_from_the_leaving_atom": 70}, {"atoms": "Si2–H10", "group": "H", "length_ang": 1.463, "bond_order": 0.88, "charge": -0.19, "angle_from_the_leaving_atom": 62}], "other_changing_bonds": [{"atoms": "F4–H18", "length_ang": 1.101, "bond_order": 0.45}, {"atoms": "O7–H18", "length_ang": 1.254, "bond_order": 0.38}]}, {"point": "intermediate 3", "what": "an intermediate with the bond broken and a new group on the centre", "molecules": "SiH₂F₃⁻ + SiH₃⁻ + H₃O⁺ + 2 H₂O", "free_energy_at_25_C_kJ_per_mol": {"ωB97M-V": 51.1, "PBE0-D3(BJ)": 57.0, "r²SCAN-D4": 45.4, "LC-ωPBE-D3(BJ)": 76.9, "CCSD(T)": 66.5, "ωB97M-V in C-PCM": 53.9}, "energy_without_thermal_terms_by_ωB97M-V_kJ_per_mol": -20.2, "centre": "Si2", "centre's_charge": 1.49, "centre's_neighbours": [{"atoms": "Si2–Si3", "group": "SiH₃, which leaves", "length_ang": 5.257, "bond_order": 0, "charge": -0.27}, {"atoms": "Si2–F1", "group": "F", "length_ang": 1.712, "bond_order": 0.49, "charge": -0.67, "hydrogen_bonds_accepted": 0, "angle_from_the_leaving_atom": 90}, {"atoms": "Si2–F4", "group": "F", "length_ang": 1.662, "bond_order": 0.56, "charge": -0.59, "hydrogen_bonds_accepted": 1, "angle_from_the_leaving_atom": 73}, {"atoms": "Si2–F5", "group": "F", "length_ang": 1.797, "bond_order": 0.41, "charge": -0.63, "hydrogen_bonds_accepted": 1, "angle_from_the_leaving_atom": 90}, {"atoms": "Si2–H9", "group": "H", "length_ang": 1.477, "bond_order": 0.86, "charge": -0.23, "angle_from_the_leaving_atom": 170}, {"atoms": "Si2–H10", "group": "H", "length_ang": 1.478, "bond_order": 0.86, "charge": -0.24, "angle_from_the_leaving_atom": 43}], "imaginary_modes_counted_as_real_per_cm": ["17i"]}, {"point": "saddle 3", "what": "Between the two ends of its descents, H15 moves from O6 to O7 and H17 moves from O7 to Si3.", "unstable_mode_per_cm": "726i", "that_mode_mostly_changes": ["O7–H15", "O6–H15"], "free_energy_at_25_C_kJ_per_mol": {"ωB97M-V": 44.1, "PBE0-D3(BJ)": 47.4, "r²SCAN-D4": 32.9, "LC-ωPBE-D3(BJ)": 66.5, "CCSD(T)": 61.6, "ωB97M-V in C-PCM": 45.4}, "energy_without_thermal_terms_by_ωB97M-V_kJ_per_mol": -15.9, "note": "By ωB97M-V, with the thermal terms, it lies under a neighbouring minimum, and so is no barrier from that side.", "centre": "Si2", "centre's_charge": 1.49, "centre's_neighbours": [{"atoms": "Si2–Si3", "group": "SiH₃, which leaves", "length_ang": 5.021, "bond_order": 0, "charge": -0.2}, {"atoms": "Si2–F1", "group": "F", "length_ang": 1.717, "bond_order": 0.49, "charge": -0.67, "hydrogen_bonds_accepted": 0, "angle_from_the_leaving_atom": 86}, {"atoms": "Si2–F4", "group": "F", "length_ang": 1.664, "bond_order": 0.56, "charge": -0.59, "hydrogen_bonds_accepted": 1, "angle_from_the_leaving_atom": 77}, {"atoms": "Si2–F5", "group": "F", "length_ang": 1.782, "bond_order": 0.43, "charge": -0.64, "hydrogen_bonds_accepted": 1, "angle_from_the_leaving_atom": 94}, {"atoms": "Si2–H9", "group": "H", "length_ang": 1.479, "bond_order": 0.86, "charge": -0.23, "angle_from_the_leaving_atom": 166}, {"atoms": "Si2–H10", "group": "H", "length_ang": 1.479, "bond_order": 0.85, "charge": -0.24, "angle_from_the_leaving_atom": 39}], "other_changing_bonds": [{"atoms": "Si3–H17", "length_ang": 2.102, "bond_order": 0.31}, {"atoms": "O6–H15", "length_ang": 1.21, "bond_order": 0.42}, {"atoms": "O7–H15", "length_ang": 1.212, "bond_order": 0.42}, {"atoms": "O7–H17", "length_ang": 1.072, "bond_order": 0.59}], "other_imaginary_modes_counted_as_real_per_cm": ["11i"]}, {"point": "the products' complex", "molecules": "SiH₂F₃⁻ + SiH₄ + 3 H₂O", "free_energy_at_25_C_kJ_per_mol": {"ωB97M-V": -114.4, "PBE0-D3(BJ)": -86.4, "r²SCAN-D4": -105.5, "LC-ωPBE-D3(BJ)": -93.8, "CCSD(T)": -106.9, "ωB97M-V in C-PCM": -114.2}, "energy_without_thermal_terms_by_ωB97M-V_kJ_per_mol": -180.2, "centre": "Si2", "centre's_charge": 1.48, "centre's_neighbours": [{"atoms": "Si2–Si3", "group": "SiH₄, which leaves", "length_ang": 4.144, "bond_order": 0, "charge": 0.57}, {"atoms": "Si2–F1", "group": "F", "length_ang": 1.664, "bond_order": 0.56, "charge": -0.59, "hydrogen_bonds_accepted": 1}, {"atoms": "Si2–F4", "group": "F", "length_ang": 1.721, "bond_order": 0.48, "charge": -0.67, "hydrogen_bonds_accepted": 0}, {"atoms": "Si2–F5", "group": "F", "length_ang": 1.767, "bond_order": 0.44, "charge": -0.64, "hydrogen_bonds_accepted": 1}, {"atoms": "Si2–H9", "group": "H", "length_ang": 1.48, "bond_order": 0.85, "charge": -0.24}, {"atoms": "Si2–H10", "group": "H", "length_ang": 1.48, "bond_order": 0.86, "charge": -0.23}]}], "barrier": {"at_25_C_kJ_per_mol": {"ωB97M-V": 75.6, "PBE0-D3(BJ)": 77.0, "r²SCAN-D4": 71.7, "LC-ωPBE-D3(BJ)": 95.4, "CCSD(T)": 86.0, "ωB97M-V in C-PCM": 70.1}, "range_over_the_methods_kJ_per_mol": 25.3, "that_range_as_percent_of_ωB97M-V's_barrier": 33, "by_ωB97M-V_it_runs": "from the separate reactants to saddle 1", "its_parts_by_ωB97M-V_kJ_per_mol": {"energy_in_a_vacuum": -32.7, "the_continuum": 45.8, "zero_point_energy": 7.1, "thermal_enthalpy": -3.0, "minus_T_times_entropy": 58.3}, "the_same_rise_by_the_structures'_B3LYP-D4_kJ_per_mol": 101.1}, "rates": [{"celsius": 25, "barrier_by_ωB97M-V_kJ_per_mol": 75.6, "log10_of_the_rate_per_second_with_1_mol_per_L_of_etchant": {"ωB97M-V": -0.4, "PBE0-D3(BJ)": -0.7, "r²SCAN-D4": 0.2, "LC-ωPBE-D3(BJ)": -3.9, "CCSD(T)": -2.3, "ωB97M-V in C-PCM": 0.5}, "log10_of_the_dilute_rate_constant_from_the_separate_reactants_by_ωB97M-V_L_per_mol_s": -0.4}, {"celsius": 80, "barrier_by_ωB97M-V_kJ_per_mol": 86.0, "log10_of_the_rate_per_second_with_1_mol_per_L_of_etchant": {"ωB97M-V": 0.1, "PBE0-D3(BJ)": -0.1, "r²SCAN-D4": 0.7, "LC-ωPBE-D3(BJ)": -2.8, "CCSD(T)": -1.4, "ωB97M-V in C-PCM": 1.0}}], "another_path": {"mechanism": "associative: the centre takes a new group, and the bond breaks afterwards", "points": ["the reactants' complex", "held point 1", "intermediate 1", {"point": "saddle 4", "what": "Between the two ends of its descents, Si2–Si3 breaks, H14 moves from F5 to O8 and H19 moves from O8 to Si3.", "unstable_mode_per_cm": "859i", "that_mode_mostly_changes": ["Si3–H19", "O8–H19"], "free_energy_at_25_C_kJ_per_mol": {"ωB97M-V": 80.2, "PBE0-D3(BJ)": 81.2, "r²SCAN-D4": 67.2, "LC-ωPBE-D3(BJ)": 97.9, "CCSD(T)": 94.1, "ωB97M-V in C-PCM": 77.5}, "energy_without_thermal_terms_by_ωB97M-V_kJ_per_mol": 24.9, "centre": "Si2", "centre's_charge": 1.49, "centre's_neighbours": [{"atoms": "Si2–Si3", "group": "SiH₃, which leaves", "length_ang": 3.607, "bond_order": 0.05, "charge": -0.11}, {"atoms": "Si2–F1", "group": "F", "length_ang": 1.616, "bond_order": 0.63, "charge": -0.58, "hydrogen_bonds_accepted": 0, "angle_from_the_leaving_atom": 168}, {"atoms": "Si2–F4", "group": "F", "length_ang": 1.615, "bond_order": 0.63, "charge": -0.58, "hydrogen_bonds_accepted": 0, "angle_from_the_leaving_atom": 83}, {"atoms": "Si2–H9", "group": "H", "length_ang": 1.462, "bond_order": 0.89, "charge": -0.18, "angle_from_the_leaving_atom": 78}, {"atoms": "Si2–H10", "group": "H", "length_ang": 1.467, "bond_order": 0.88, "charge": -0.17, "angle_from_the_leaving_atom": 61}], "other_changing_bonds": [{"atoms": "Si3–H19", "length_ang": 1.956, "bond_order": 0.44}, {"atoms": "F5–H14", "length_ang": 1.334, "bond_order": 0.26}, {"atoms": "O8–H14", "length_ang": 1.075, "bond_order": 0.58}, {"atoms": "O8–H19", "length_ang": 1.154, "bond_order": 0.48}]}, "the products' complex"], "barrier_at_25_C_kJ_per_mol": {"ωB97M-V": 80.2, "PBE0-D3(BJ)": 81.2, "r²SCAN-D4": 67.2, "LC-ωPBE-D3(BJ)": 97.9, "CCSD(T)": 94.1, "ωB97M-V in C-PCM": 77.5}}, "net_reaction": {"about": "That bond's reaction with the neutral reagent, between separate molecules in the continuum with no explicit water, each at 1 mol/L but for water, which is pure. Against eight measured equilibria, ωB97M-V's net reactions are 28 kJ/mol (109%) too favourable for the four in which HF replaces a borate's OH, and 6 (47%) off on average for the rest. Against the NBS tables (Wagman et al., J. Phys. Chem. Ref. Data 11, Suppl. 2, 1982), ωB97M-V in SMD hydrates a lone HF 14 kJ/mol (43%) too weakly, and a water 4 kJ/mol (16%) too strongly, which by itself makes the side with HF too high.", "smiles": "F + F[SiH2][SiH3] >> F[SiH2]F + [SiH4]", "free_energy_at_25_C_kJ_per_mol": {"ωB97M-V": -147.7, "PBE0-D3(BJ)": -125.5, "r²SCAN-D4": -142.9, "LC-ωPBE-D3(BJ)": -132.2, "CCSD(T)": -144.3, "ωB97M-V in C-PCM": -149.1}, "energy_without_thermal_terms_by_ωB97M-V_kJ_per_mol": -142.9}, "other_saddles_or_held_points": {"about": "These are the structures' own B3LYP-D4 energies, with no thermal terms, above the reactants' complex. None is on the paths above.", "list": [{"between": ["intermediate 1", "an adduct"], "is_a_saddle": true, "energy_kJ_per_mol": 47.3, "changing_bonds_ang": ["Si–F 2.20", "F–H 1.21", "O–H 1.14"]}, {"between": ["an adduct", "an adduct"], "is_a_saddle": true, "energy_kJ_per_mol": 63.6, "changing_bonds_ang": ["Si–F 2.17", "F–H 1.28", "F–H 1.04"]}, {"between": ["intermediate 3", "an adduct"], "is_a_saddle": true, "energy_kJ_per_mol": 73.8, "changing_bonds_ang": ["Si–Si 3.09"]}, {"between": ["the products' complex", "an adduct"], "is_a_saddle": true, "energy_kJ_per_mol": 82.1, "changing_bonds_ang": ["Si–Si 2.83", "Si–H 2.45", "O–H 1.08", "O–H 1.40"]}]}, "starts_in_the_search": 7716, "series": ["Si–SiH₃, with H or F on the centre, in which what changes is the number of F groups on the centre", "SiH₂F–SiH₃ with each etchant"], "structures_ang": {"the separate cluster": ["F 0.768 0.328 -2.106", "Si 0.997 -0.154 -0.556", "Si -1.007 0.138 0.632", "H 2.106 0.674 -0.023", "H 1.417 -1.574 -0.622", "H -2.090 -0.667 0.011", "H -0.794 -0.316 2.031", "H -1.397 1.571 0.634"], "the reactants' complex": ["F 3.588 -0.416 0.372", "Si 1.987 -0.019 0.633", "Si 1.859 2.245 0.036", "F -2.178 -1.474 -2.272", "F -1.644 -3.194 -0.866", "O -0.438 0.414 1.044", "O -1.755 0.906 -1.237", "O -1.172 -2.246 1.650", "H 1.295 -0.968 -0.264", "H 1.835 -0.327 2.070", "H 3.197 2.780 -0.339", "H 0.949 2.422 -1.127", "H 1.337 3.055 1.168", "H -1.904 -2.359 -1.555", "H -0.691 1.074 1.707", "H -0.958 0.634 0.220", "H -1.132 1.367 -1.820", "H -1.905 0.021 -1.662", "H -1.339 -2.606 0.753", "H -0.928 -1.309 1.491"], "held point 1": ["F 2.922 -1.386 1.498", "Si 1.424 -1.392 0.815", "Si 1.741 -1.356 -1.515", "F -1.738 -1.277 -0.037", "F -2.290 -0.371 1.989", "O 0.231 2.425 -0.251", "O -1.267 0.680 -1.736", "O -1.109 2.101 2.204", "H 0.743 -0.201 1.361", "H 0.777 -2.635 1.295", "H 2.905 -2.223 -1.842", "H 0.543 -1.876 -2.218", "H 2.030 0.024 -1.980", "H -2.022 -0.818 1.013", "H 1.128 2.061 -0.217", "H -0.278 1.791 -0.818", "H -1.480 -0.067 -1.119", "H -2.120 1.093 -1.936", "H -0.615 2.209 1.361", "H -1.528 1.217 2.133"], "intermediate 1": ["F -0.928 2.217 -1.182", "Si -0.221 0.688 -1.825", "Si 1.867 1.112 -0.818", "F -2.263 -2.007 2.957", "F 0.465 -0.890 -2.413", "O -0.998 1.675 1.476", "O -0.341 -0.958 1.917", "O 0.393 -2.505 -0.236", "H -1.302 -0.071 -1.146", "H -0.452 1.133 -3.223", "H 1.948 2.403 -0.077", "H 2.944 1.136 -1.851", "H 2.236 0.033 0.142", "H -0.294 -3.175 -0.373", "H -1.017 1.980 0.542", "H -0.362 2.258 1.917", "H -0.546 -0.021 1.670", "H -1.466 -1.566 2.511", "H -0.084 -1.442 1.092", "H 0.423 -2.000 -1.080"], "saddle 1": ["F -1.536 -0.482 -0.516", "Si -0.844 -1.582 -1.484", "Si 1.753 -1.618 0.189", "F -2.128 -1.893 -2.465", "F -2.915 2.813 -0.022", "O -0.527 0.073 2.226", "O -0.718 2.486 0.952", "O 1.149 1.640 -0.848", "H 0.126 -1.007 -2.420", "H -0.629 -2.881 -0.836", "H 3.081 -0.979 0.561", "H 2.230 -2.555 -0.906", "H 1.644 -2.616 1.328", "H -1.995 2.661 0.380", "H 0.095 0.066 2.971", "H -0.052 -0.393 1.502", "H -0.058 2.281 0.241", "H -0.709 1.665 1.508", "H 1.166 0.689 -0.584", "H 0.869 1.632 -1.777"], "intermediate 2": ["F -0.934 -2.539 -1.578", "Si -1.587 -1.106 -1.177", "Si 1.961 -1.499 0.177", "F -3.060 -1.214 -1.839", "F -2.667 1.256 -0.512", "O 0.001 0.284 2.334", "O -0.870 2.257 0.709", "O 1.348 1.737 -0.753", "H -0.802 -0.093 -1.879", "H -1.697 -1.103 0.280", "H 1.438 -2.846 0.656", "H 3.365 -1.607 0.759", "H 2.302 -1.910 -1.250", "H -1.897 1.710 0.026", "H 0.633 0.574 3.011", "H 0.565 -0.147 1.635", "H -0.084 2.205 0.101", "H -0.627 1.600 1.417", "H 1.435 0.805 -0.415", "H 1.175 1.635 -1.702"], "saddle 2": ["F -0.162 2.626 -2.924", "Si -0.774 1.497 -1.938", "Si -1.830 -1.195 0.834", "F 1.628 1.164 -1.623", "F -2.372 1.753 -2.176", "O 0.806 0.931 2.302", "O 2.251 -0.088 0.272", "O 1.113 -2.482 -0.015", "H -0.555 0.148 -2.458", "H -0.572 1.832 -0.529", "H -2.598 -0.356 -0.183", "H -1.683 -0.068 1.869", "H -3.048 -1.841 1.491", "H 1.065 -2.745 -0.948", "H 1.082 0.618 3.178", "H -0.083 0.543 2.168", "H 1.883 -1.013 0.147", "H 1.919 0.579 -0.737", "H 1.757 0.286 1.054", "H 0.174 -2.189 0.216"], "intermediate 3": ["F 1.023 -2.746 2.267", "Si 0.425 -2.614 0.669", "Si -0.387 2.532 1.373", "F 1.811 -1.833 0.186", "F -0.174 -2.476 -1.021", "O -0.370 -0.158 -2.092", "O -2.226 1.090 -0.937", "O 1.782 0.731 -1.002", "H 0.399 -4.081 0.499", "H -0.686 -1.737 1.093", "H -0.371 4.015 1.731", "H -0.237 1.989 2.790", "H 1.105 2.444 1.011", "H 1.518 1.373 -0.310", "H -1.172 0.337 -1.627", "H 0.487 0.268 -1.715", "H -1.736 1.567 -0.178", "H -2.840 0.480 -0.494", "H -0.355 -1.097 -1.732", "H 2.005 -0.083 -0.510"], "saddle 3": ["F 1.020 -2.526 2.297", "Si 0.405 -2.513 0.694", "Si -0.391 2.399 1.370", "F 1.819 -1.832 0.140", "F -0.202 -2.494 -0.982", "O -0.411 -0.148 -2.141", "O -2.120 1.068 -0.932", "O 1.851 0.731 -1.051", "H 0.327 -3.989 0.663", "H -0.667 -1.563 1.062", "H -0.498 3.855 1.793", "H -0.286 1.768 2.749", "H 1.104 2.402 1.043", "H 1.571 1.351 -0.349", "H -1.286 0.438 -1.545", "H 0.451 0.254 -1.815", "H -1.595 1.536 -0.122", "H -2.737 0.440 -0.517", "H -0.389 -1.074 -1.780", "H 2.034 -0.103 -0.578"], "the products' complex": ["F 1.492 0.328 1.033", "Si 0.663 1.415 1.981", "Si 0.788 0.949 -2.134", "F 1.873 2.603 1.683", "F -0.560 0.172 2.263", "O 1.130 -2.442 0.482", "O -2.437 -0.413 0.411", "O -1.242 -2.449 -0.995", "H -0.361 2.241 1.304", "H 0.980 1.401 3.427", "H 0.488 1.224 -3.563", "H -0.480 0.934 -1.370", "H 1.463 -0.366 -2.028", "H -1.704 -1.698 -0.544", "H 1.245 -1.500 0.698", "H 0.312 -2.467 -0.065", "H -1.766 -0.181 1.092", "H 1.676 2.017 -1.616", "H -2.483 0.370 -0.160", "H -1.079 -2.137 -1.898"], "saddle 4": ["F -2.742 -0.134 -2.059", "Si -1.943 0.146 -0.683", "Si -0.729 1.230 2.536", "F -1.699 -1.326 -0.066", "F 2.132 1.281 -1.100", "O 1.517 -0.741 -2.615", "O 1.115 -2.275 -0.377", "O 1.636 0.051 0.909", "H -0.662 0.756 -1.039", "H -2.843 0.887 0.207", "H -1.415 2.518 2.127", "H -1.934 0.415 2.958", "H -0.199 1.636 3.897", "H 1.850 0.640 0.035", "H 0.702 -0.534 -3.096", "H 1.737 0.086 -2.099", "H 1.204 -1.817 -1.253", "H 0.163 -2.430 -0.277", "H 0.699 0.467 1.439", "H 1.410 -0.855 0.553"]}, "run_times": ["search by a learned potential (OrbMol-v2) plus a model of solvation, 2 runs (12 to 20 atoms): 333 to 978 s each on 16 vCPUs (AMD EPYC).", "convergence of saddles, with the descents to their ends, by B3LYP-D4 in C-PCM water, in PySCF, 10 runs (20 atoms): 298 to 836 s each on 8 vCPUs (AMD EPYC, Intel Xeon).", "relaxation of the lowest candidates by B3LYP-D4 in C-PCM water, in PySCF, 6 runs (20 atoms): 167 to 294 s each on 8 vCPUs (AMD EPYC).", "vibrations by B3LYP-D4 in C-PCM water, in PySCF, 10 runs (20 atoms): 259 to 382 s each on 16 vCPUs (AMD EPYC, Intel Xeon).", "search by a learned potential (OrbMol-v2) plus a model of solvation, 4 runs (2 to 8 atoms): 11 to 25 s each on 4 vCPUs (AMD EPYC).", "relaxation of the lowest candidates by B3LYP-D4 in C-PCM water, in PySCF, 5 runs (2 to 12 atoms): 12 to 105 s each on 4 vCPUs (AMD EPYC).", "vibrations by B3LYP-D4 in C-PCM water, in PySCF, 5 runs (2 to 12 atoms): 7 to 189 s each on 4 vCPUs (AMD EPYC).", "def2-TZVPD single points in PySCF, in four functionals in SMD water, and in ωB97M-V also in C-PCM and a vacuum, 15 runs (2 to 20 atoms): 11 to 428 s each on 4 vCPUs (AMD EPYC, Intel Xeon)."]}